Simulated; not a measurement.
{"film": "amorphous In–Ga oxide (In:Ga = 2:1)", "defect": "an oxygen vacancy", "method": "Plane-wave PAW DFT in VASP 6.6.1, with the potentials In_d, Ga_d_GW, Zn, O and H, at 450 eV, in a periodic amorphous cell of about 72 metal atoms, made self-consistent at the one k-point (¼, ¼, ¼). Each run begins with a rough one in PBEsol, which in a charged cell gives a BRMIX warning, as it starts from neutral atoms. Every run is a single point at a structure that r²SCAN relaxed in our DFT code, in a cell that a learned potential had quenched. A defect's structure is a minimum from a search about one site. It needn't be the lowest there, nor its charge the stable one. The cell has one defect for about 100 O, and a uniform background cancels any charge. Its O are matched to the perfect film's by the least movement, which also names any vacant site, and a distance from the defect is from the nearest of that site and its H. The O K edge is the absorption of X-rays by one O's 1s electron, in the dipole approximation, as the mean of three polarisations. The cell is made self-consistent, without spin, with a whole 1s electron or half of one taken from that O and from the cell, in the meta-GGA r²SCAN or LAK. With that density held, the empty levels are found at four special k-points. A line's energy is its level, plus the cost in total energy of the whole hole in the same functional, plus one constant for each method, which puts crystalline ZnO's highest peak at 537.6 eV, the median of seven published spectra, which span 1.1 eV. Lines are Gaussians, 1 eV wide at half height, and there are no vibrations or excitations of a second electron. Everything is for 528 to 548 eV. The edge is where the cross-section first reaches 0.25 Mb, the mean energy is weighted by it, and a peak is a maximum that stands out by 3% of the highest. An initial-state shift is the depth of r²SCAN's 1s level with no hole, less the mean in the perfect cell. For that, the levels of the half of the atoms that lie furthest from the defect are aligned with the perfect cell's. The O is the hydroxyl's, or at a vacancy the one within 4 Å whose level the vacancy changes most, up or down. It's compared with the O at the same site of the perfect film. A film's spectrum would be the mean over all its O. The initial-state shifts aren't corrected for the charged defect's periodic images or background. In, Ga and Zn count as bonded to O within 2.65, 2.35 and 2.5 Å, and to H within 2.45, 2.2 and 2.25, and H to O within 1.3.", "film's_making": "The film is modelled by 8 cubic, periodic and stoichiometric cells of 180 atoms, with no surface and no hydrogen of their own. A learned potential cooled each from a melt, at 10 K/ps from 1,900 to 700 K, at no pressure. r²SCAN relaxed the cells to zero pressure, though a cube keeps a shear stress of about 1 GPa, and aged them: it put a vacancy (neutral, and +2) or a proton at each O, or a hydride beside each metal atom, relaxed, undid that and relaxed again, and kept any form that was over 0.04 eV lower with no O–O or metal–metal bond. A wider search can still find lower ones. A sputtered or ALD film isn't made so, and its structure may differ.", "known_errors": "At three sites in r²SCAN with a whole hole, a 3×3×3 mesh in place of the four k-points changed the cross-section by 1% on average, and moved the edge and peaks by at most 0.1 eV, though a faint peak can come or go. No larger cell was tried, and no second code has repeated a spectrum.", "lab_check": "Six measured peaks of crystalline β-Ga₂O₃, In₂O₃ and Mg(OH)₂ were compared with our nearest ones. On the scale that we had fixed beforehand, from the highest peaks of ZnO and MgO, r²SCAN's with a whole hole were 1.0 eV off on average, or 30% of the peaks' spacing, which misses our bar of 15%. That matched different peaks of MgO, so after seeing the spectra we set the scale here on ZnO alone. On it the miss is 0.5 eV (15%) with a whole hole in either functional, which is no fresh test. Half a hole does as well on the oxides, but gives no separate first peak in the hydroxide. The heights weren't checked, and we found no measured spectrum of a film like these or of a defect.", "series": "O K edges: oxygen vacancies in amorphous In–Ga oxide (In:Ga = 2:1)", "cell": {"name": "cell 3, site 81", "atoms_with_no_defect": "In48 Ga24 O108", "side_Å": 13.19, "film's_density_g/cm³": 6.44}, "charge": "+2", "metals_about_the_vacant_site_in_the_perfect_film": "Ga3", "atoms_within_4_Å_of_the_defect_or_described_below,_by_their_numbers_in_this_cell,_xyz_in_Å": "the vacant site: 0.00 0.00 0.00; O 73: -1.52 -0.65 0.97; Ga 58: -0.07 -0.48 2.10; O 86: 1.73 -0.43 1.78; Ga 71: -2.34 -0.71 -0.63; Ga 64: 1.84 0.91 -1.62; O 94: -1.99 0.92 -1.46; O 175: 0.40 2.11 -1.76; O 143: 0.05 -0.68 -2.72; Ga 70: 0.12 -2.21 -1.73; O 72: 2.38 -0.91 -1.46; Ga 65: -1.10 2.74 -0.90; O 137: 0.82 -2.98 -0.22; O 177: -1.16 2.75 0.96; O 154: -1.68 -2.37 -1.21; In 19: 2.58 -2.02 0.44; O 88: 2.93 1.73 -0.40; O 178: -0.41 0.91 3.31; O 95: -0.55 -2.02 2.93; In 26: -1.68 0.31 -3.50", "about_this_form": ["This form is a minimum in r²SCAN, but not in HSE06. Relaxing it in HSE06 in our DFT code led to another structure, with a move of 0.6 Å and a formation energy about 0.3 eV lower. All values here, HSE06's included, are at r²SCAN's structure.", "A wider search in r²SCAN has since found a lower form at this site and charge."], "O": "atom 73", "is": "the most changed O within 4 Å", "neighbours_(and_how_many_O_each_metal_has)": "Ga at 1.80 Å (4 O), Ga at 1.85 Å (4 O), In at 2.24 Å (6 O)", "from_the_defect_Å": 1.92, "in_the_perfect_film": "Ga at 1.80 Å (4 O), In at 2.07 Å (5 O), In at 2.32 Å (5 O)", "moved_from_there_Å": 1.88, "initial-state_shift_in_r²SCAN_eV": 0.18, "of_which_the_change_from_the_perfect_film_eV": 0.67, "absorption_in_the_perfect_film": {"cross-section_in_Mb_at_every_0.5_eV_from_528_eV": {"r²SCAN, whole hole": "0.00 0.00 0.00 0.00 0.01 0.04 0.10 0.25 0.48 0.68 0.79 0.81 0.73 0.65 0.58 0.50 0.53 0.67 0.78 0.79 0.76 0.75 0.79 0.83 0.79 0.68 0.54 0.42 0.37 0.34 0.33 0.31 0.29 0.29 0.37 0.44 0.44 0.39 0.38 0.38 0.37", "r²SCAN, half a hole": "0.00 0.00 0.00 0.01 0.03 0.07 0.14 0.27 0.45 0.59 0.70 0.79 0.81 0.77 0.65 0.56 0.61 0.74 0.82 0.83 0.82 0.86 0.97 1.03 0.99 0.89 0.76 0.61 0.51 0.45 0.42 0.36 0.33 0.37 0.44 0.49 0.47 0.44 0.44 0.44 0.41", "LAK, whole hole": "0.00 0.00 0.00 0.00 0.01 0.04 0.11 0.26 0.48 0.67 0.76 0.78 0.70 0.64 0.58 0.50 0.52 0.64 0.73 0.75 0.73 0.72 0.75 0.80 0.77 0.67 0.54 0.43 0.36 0.34 0.32 0.30 0.28 0.29 0.36 0.43 0.43 0.39 0.37 0.37 0.36"}, "peaks_in_eV_(and_Mb)": {"r²SCAN, whole hole": "533.3 (0.81), 537.3 (0.79), 539.5 (0.84), 545.7 (0.45)", "r²SCAN, half a hole": "533.9 (0.81), 539.5 (1.03), 545.6 (0.49)", "LAK, whole hole": "533.3 (0.78), 537.4 (0.75), 539.6 (0.80), 545.8 (0.44)"}, "edge_eV": {"r²SCAN, whole hole": 531.51, "r²SCAN, half a hole": 531.43, "LAK, whole hole": 531.49}, "mean_energy_eV": {"r²SCAN, whole hole": 538.66, "r²SCAN, half a hole": 538.91, "LAK, whole hole": 538.66}}, "absorption_with_the_defect": {"cross-section_in_Mb_at_every_0.5_eV_from_528_eV": {"r²SCAN, whole hole": "0.00 0.00 0.00 0.00 0.00 0.00 0.02 0.06 0.16 0.32 0.63 1.07 1.22 1.01 0.83 0.74 0.65 0.54 0.57 0.66 0.72 0.70 0.63 0.57 0.48 0.45 0.46 0.45 0.45 0.44 0.42 0.44 0.45 0.44 0.43 0.41 0.42 0.46 0.43 0.40 0.42", "r²SCAN, half a hole": "0.00 0.00 0.00 0.00 0.00 0.02 0.05 0.09 0.15 0.24 0.44 0.77 1.02 1.13 1.07 0.95 0.80 0.69 0.71 0.78 0.84 0.83 0.77 0.67 0.61 0.60 0.56 0.54 0.52 0.49 0.49 0.52 0.57 0.57 0.51 0.47 0.51 0.50 0.45 0.44 0.48", "LAK, whole hole": "0.00 0.00 0.00 0.00 0.00 0.01 0.02 0.08 0.19 0.39 0.71 1.07 1.12 0.92 0.81 0.75 0.65 0.53 0.55 0.63 0.68 0.66 0.61 0.55 0.47 0.43 0.44 0.43 0.43 0.41 0.40 0.42 0.45 0.44 0.43 0.41 0.43 0.45 0.42 0.39 0.41"}, "peaks_in_eV_(and_Mb)": {"r²SCAN, whole hole": "533.9 (1.23), 538.1 (0.72), 546.5 (0.46)", "r²SCAN, half a hole": "534.6 (1.13), 538.1 (0.84), 544.2 (0.58), 546.2 (0.51)", "LAK, whole hole": "533.8 (1.15), 538.1 (0.69), 544.1 (0.45), 546.4 (0.45)"}, "edge_eV": {"r²SCAN, whole hole": 532.31, "r²SCAN, half a hole": 532.54, "LAK, whole hole": 532.18}, "mean_energy_eV": {"r²SCAN, whole hole": 538.93, "r²SCAN, half a hole": 539.22, "LAK, whole hole": 538.87}}, "change_from_the_perfect_film_eV": {"edge": {"r²SCAN, whole hole": 0.8, "r²SCAN, half a hole": 1.11, "LAK, whole hole": 0.69}, "mean energy": {"r²SCAN, whole hole": 0.27, "r²SCAN, half a hole": 0.31, "LAK, whole hole": 0.21}}, "run_times": ["r²SCAN ground state, with core levels and field gradients, in VASP, 2 runs (179 to 180 atoms): 765 to 1,109 s each on 16 vCPUs (AMD EPYC).", "r²SCAN single point with a core hole, and its absorption at that density, in VASP, 2 runs (179 to 180 atoms): 1,679 to 2,376 s each on 16 vCPUs (AMD EPYC, Intel Xeon).", "r²SCAN single point with half a core hole, and its absorption at that density, in VASP, 2 runs (179 to 180 atoms): 2,515 to 3,203 s each on 16 vCPUs (AMD EPYC, Intel Xeon).", "LAK single point with a core hole, and its absorption at that density, in VASP, 2 runs (179 to 180 atoms): 2,666 to 2,870 s each on 16 vCPUs (AMD EPYC).", "LAK ground state, with core levels and field gradients, in VASP, 2 runs (179 to 180 atoms): 732 to 1,171 s each on 16 vCPUs (AMD EPYC, Intel Xeon)."]}